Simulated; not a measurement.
{"formula": "Ga5As3Se3", "space_group": "Pmm2", "property": "point defect", "of": {"defect": "N on Se's site", "site": ["Se", "2h", 0.5, 0.3454, 0.2768]}, "method": {"name": "HSE06 supercell at one k-point, with the atoms held where r²SCAN+rVV10 left them after a search in PBEsol, and corrected for its size", "program": "VASP 6.6.1, with our DFT code for the band gap and the permittivities, and pydefect 0.10.1 for the correction", "known_error": "Only two deep acceptors' levels were checked, which were 0.06 and 0.13 eV deeper than measured; it binds localised holes less deeply than our study in r²SCAN, by up to 2 eV in the widest gaps."}, "notes": ["Only the nearest neighbours are listed, so longer bonds may be left out."], "caution": "Some of these results are doubtful; see the notes after them.", "structure": {"cell": {"a": 3.932, "b": 11.768, "c": 5.62}, "sites": [["Ga", "1a", 0, 0, 0], ["Ga", "2g", 0, 0.3419, 0.0079], ["Ga", "2h", 0.5, 0.1695, 0.5033], ["As", "1c", 0.5, 0, 0.2541], ["As", "2g", 0, 0.1718, 0.7573], ["Se", "1b", 0, 0.5, 0.7553], ["Se", "2h", 0.5, 0.3454, 0.2768]], "relaxed_in": "r²SCAN+rVV10", "starting_structure": "a calculated one, made by putting other elements into a structure from the Materials Project or the Crystallography Open Database and relaxing it with the learned potential PET-OMat"}, "values": {"host_band_gap_eV": 1.47, "stable_charges": [1, 0, -1], "further_charges_may_be_stable": true, "transition_levels": [{"charges": "+1/0", "above_valence_band_eV": 0.3, "below_conduction_band_eV": 1.17}, {"charges": "0/-1", "above_valence_band_eV": 0.39, "below_conduction_band_eV": 1.08}]}, "ground_state": {"method": "r²SCAN+rVV10", "program": "our DFT code", "energy_above_hull_meV_per_atom": 7, "magnetic_order": "none"}, "notes_on_the_results": {"notes": ["Charges from +1 to −1 were calculated, in a supercell of 55 atoms whose images lie 9.7 Å apart. There, at one mean-value k-point, away from Γ, VASP relaxed ten defect structures with PBEsol, and then, with r²SCAN+rVV10, the best at each charge that the defect held. A relaxation stops, often at its first step in the second functional, once it is predicted to gain under 4 meV more in the first or 8 meV in the second, and that gain is counted. One that runs out of steps may have up to 50 meV left. The size correction (after Kumagai and Oba) uses a static permittivity of 11.1 to 12.8 by axis. Of two sites it is on the one that is lowest at a charge of −1, by 1.12 eV in PBEsol. Its other charges were started only there, and on another site its levels may differ.", "VASP then ran HSE06 on four of the defect's structures and on the perfect cell, with the atoms held. Those are the states that were stable in r²SCAN or might become so, and the hybrid hasn't tested any other charge. The valence-band top is the perfect cell's highest level, moved by r²SCAN's step from its k-point to the true top, and the gap of 1.5 eV is HSE06's by our DFT code.", "As the Fermi level rises through the gap, the defect's charge goes from +1 to 0, then −1. (+1/0) lies 0.30 eV above the valence-band top and 1.17 eV below the conduction-band bottom. (0/−1) lies 0.39 eV above the valence-band top and 1.08 eV below the conduction-band bottom.", "Counting from the valence-band top, the study from r²SCAN+rVV10's energies, in the same gap, has (0/−1) at 0.49 eV. That study's energy at a charge of 0 isn't plain r²SCAN's, whose self-interaction tends to spread a carrier. The trapped hole's energy is taken from its orbital, as calculated in the same structure without that carrier.", "At a charge of −1, it has 3 Ga at 1.91 Å, where Se had 3 Ga at 2.43 to 2.48 Å, and lies 0.5 Å off the site. At a charge of 0, with one unpaired electron and 81% of the atoms' spin on two Se, it has 3 Ga at 1.90 Å, where Se had 3 Ga at 2.43 to 2.48 Å, and lies 0.6 Å off the site. At a charge of +1, it has 3 Ga at 1.89 Å, where Se had 3 Ga at 2.43 to 2.48 Å, and lies 0.6 Å off the site, and 2 Se atoms have moved 0.8 Å towards the defect's site, and two Se have formed a bond of 2.45 Å.", "With self-interaction taken out, the study in r²SCAN traps a hole 0.49 eV from the valence-band top, at a charge of 0. Methods can differ by half an eV or more on such a carrier, even on one structure.", "No starting structure put a second hole into the first one's distortion, so a state with two may lie lower than any here, which would deepen its level or add one.", "The charge 0 is stable by only 0.05 eV, which is within this method's error, so it may not be stable at all.", "The remaining notes are on the crystal's structure and ground state.", "At its size, the gap in r²SCAN+rVV10 is typically 20 to 40% too narrow, by our tests, and can be under half the real one."]}, "run_times": {"this_property": ["Our DFT code, r²SCAN single point, 2 runs (11 atoms): 19 s (32 k-points) and 36 s (140 k-points) on 4 vCPUs (AMD EPYC).", "Our DFT code, r²SCAN single point with band energies (11 atoms, 100 k-points, bands at 118 k-points): 21 s on 16 vCPUs (AMD EPYC).", "Our DFT code, r²SCAN single point with band energies (11 atoms, 100 k-points, bands at 26 k-points): 25 s on 4 vCPUs (AMD EPYC).", "Our DFT code, HSE06 single point with band energies (11 atoms, 64 k-points, bands at 1 k-point): 3.2 min on 16 vCPUs (Intel Xeon).", "Our DFT code, r²SCAN single point with band energies (11 atoms, 72 k-points, bands at 4 k-points): 24 s on 4 vCPUs (Intel Xeon).", "Our DFT code, r²SCAN DFPT Γ-point phonons, permittivity and Born charges with their ground state (11 atoms, 100 k-points, further k-points of its own for the field's response): 3.0 min on 16 vCPUs (Intel Xeon).", "pydefect, finite-size charge corrections, 15 runs: 1 to 3 s each on 4 vCPUs, summing to 28 s.", "Its runs, timed or not, include those on the perfect crystal, and the semilocal search for the defect's structures."]}}